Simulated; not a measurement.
{"formula": "InP", "crystal": "InP", "space_group": "F-43m", "property": "how much a point defect lowers the lattice thermal conductivity", "of": {"defect": "B between the atoms", "charge": 1, "unpaired_electrons": 0, "masses_amu": {"B": 10.8}, "1e20_per_cm3_as_percent_of_the_atoms": 0.26}, "series": ["Defects between the atoms in InP, at a charge of +1, as scatterers of heat", "B between the atoms in InP, at each charge, as a scatterer of heat", "B between the atoms in different crystals, at a charge of +1, as a scatterer of heat"], "method": {"programs": "VASP 6.6.1 for the forces, phono3py 4.13 for three-phonon scattering and the Boltzmann equation, FourPhonon 1.3 for four-phonon scattering, and our own scripts for the sum over the three lowest branches, isotope scattering (by Tamura's formula), relaxations, force constants and T-matrix", "steps": ["The defect's spin and starting structure were taken from a separate search of ours in VASP, among several structures. By that search's energies in r²SCAN+rVV10, set against HSE06's band edges, this is its stable charge for Fermi levels from 0.34 to 1.3 eV above the valence-band top, in a gap of 1.42 eV.", "It was relaxed in r²SCAN in supercells of 64 and 216 sites, and from r²SCAN's structure in HSE06 and in PBEsol in 64, each at that method's own lattice constants, in a uniform background charge. Since one k-point can distort a defect in the small supercell, r²SCAN relaxed it there with 4 symmetric ones, and the force that one alone then leaves was taken out of the other two methods' relaxations. Its distances and stretching constants are given for the large supercell in r²SCAN, and for the small one in the other two.", "In each of those, force constants were calculated for the guest and its first neighbours, and for any far-moved or spin-bearing atoms and their neighbours, by moves of ±0.02 Å, with symmetry used for equivalent atoms. In r²SCAN's small supercell that was done for the nearest 18 atoms, out to about the second neighbours, and every method takes the outer ones' part from there. HSE06 and PBEsol take the change from the small supercell to the large one from r²SCAN. Further out, to about 12 Å, the change in the force constants comes from the defect's strain and the pure crystal's third-order constants.", "Each phonon's rate of scattering is the T-matrix's, which holds to all orders for one defect in an endless crystal (after Mingo and others, 2010). It's averaged over the defect's orientations, multiplied by the concentration, and added to the phonon's other rates. A rate that is given for a frequency is a weighted mean over the phonons within about 12% of it, each scaled to it as the fourth power (or within about 20% and as the square, for the pure crystal's). So near a sharp resonance it can be far from the rate at that very frequency. Mass and bonds interfere, so their separate parts don't add up to the whole. A resonance here is a frequency at which one scattering channel's phase shift rises through an odd multiple of π/2, where that channel scatters as strongly as it can. It may be sharp or very broad, and is counted only if the shift goes on by at least 0.1π before it falls back. The shifts are found with the crystal's spectrum smoothed over about 0.2% of its highest frequency, so a resonance that needs a sharper feature of that spectrum, such as a flat band's edge, isn't counted. In 200 tests on coarser grids of frequencies and wavevectors, 96% gave the same result within 3%. In the others the lowest resonance moved by up to 60%, or was found on only one grid.", "The pure crystal was relaxed in each method, at 0 K and with no thermal expansion. HSE06's was relaxed in r²SCAN with the hybrid's change in the forces and stress added, as found in a supercell of 64 atoms.", "Its harmonic force constants come from moving each atom by ±0.02 Å, in r²SCAN in a supercell of 216 atoms. HSE06's and PBEsol's are those, plus the method's own difference from r²SCAN in 64 atoms. Each supercell has one k-point, away from Γ, and a cutoff of 420 eV. The host's In has its d shell in the PAW core. The dipoles' long-range part has VASP's Born charges in PBEsol, and the electronic permittivity in r²SCAN from our DFT code. It's multiplied by 1.01 in HSE06 and 0.87 in PBEsol, as fitted to their distant force constants.", "Its third- and fourth-order constants were fitted to the forces in small, randomly shaken supercells, in r²SCAN and in PBEsol. HSE06 has no fit of its own. It takes r²SCAN's, with the third order multiplied by 1.04, the ratio of the two methods' cubic forces in one shaken supercell.", "The conductivity is the lattice's alone, with three-phonon, four-phonon and natural isotope scattering, and is a mean over directions unless one is named. Relaxation times were summed over a mesh of 29,791 wavevectors, except in the three lowest branches, which our own script summed over 6,000 distinct ones that crowd towards Γ. There the three- and four-phonon rates are interpolated, with the three-phonon ones near Γ calculated on meshes two and four times as fine. For longer waves than were calculated, both are taken to fall as the square of the frequency. What the full solution of the Boltzmann equation adds to the relaxation times' result was taken from a mesh of 9,261 wavevectors, and the tunnelling between branches was added."], "known_error": "This method missed our pass mark against measurements at 300 K. For 11 impurities that give few free carriers, r²SCAN's added thermal resistivity is typically off by a factor of 1.6, either way, where the mark was 1.5. The worst three are off by 2.5 to 3, and the conductivity itself typically by 22%. Of 21 pairs of their samples that differ clearly, 15 are in the right order. A twelfth impurity gave no result. No interstitial is in that check. It's much worse for dopants that give free carriers. For five in Si, 3C-SiC and GaN, the measured added resistivity is typically four times r²SCAN's, and can be far more, probably because the carriers' own scattering is left out. So these values aren't those of a crystal with that many free carriers. The change in the force constants is cut off beyond the nearest atoms, in every method alike. Against r²SCAN's own forces for a frozen sound wave, on ten dopants, that put the bonds' part of the scattering off by about 10% in the middle of the acoustic band, and by a typical factor of 1.5 (2.7 at worst) at the lowest frequencies tested, either way. Against published calculations of 12 defects, r²SCAN's added resistivity is within 40% for nine. For three shallow dopants it's about two to four times smaller than theirs, which we haven't explained."}, "results": {"r²SCAN": {"mean_conductivity_at_300_K_without_free_carriers_W_per_m_K": {"pure": 63.4, "1e17 per cm³": 62.5, "1e18 per cm³": 56.2, "1e19 per cm³": 38.7, "1e20 per cm³": 20.2, "1e21 per cm³": 8.87}, "defects_per_cm3_that_lower_it_by": {"a tenth": 8.4e+17, "half": 2.2e+19}, "with_1e20_defects_per_cm3": {"fall_at_300_K_percent": 68, "added_thermal_resistivity_at_300_K_m_K_per_kW": 34, "conductivity_at_300_K_with_part_of_the_scattering_W_per_m_K": {"the change of the bonds alone, as if the guest had no mass": 20.2}, "other_conductivities_W_per_m_K": {"at 200 K": {"pure": 114, "with_defects": 28.3}, "at 400 K": {"pure": 41.8, "with_defects": 15.9}, "at 600 K": {"pure": 23.1, "with_defects": 11.2}, "with boundaries that limit free paths to 20 nm, at 300 K": {"pure": 5.05, "with_defects": 3.59}, "with boundaries that limit free paths to 100 nm, at 300 K": {"pure": 14.2, "with_defects": 6.9}, "with boundaries that limit free paths to 1000 nm, at 300 K": {"pure": 36.9, "with_defects": 11.6}}, "below_which_half_of_the_heat_is_carried_by_relaxation_times_at_300_K": {"frequency_THz": {"pure": 1.5}, "free_path_nm": {"pure": 620}}, "mean_scattering_rates_of_phonons_at_300_K_per_ns": {"0.5 THz": {"in_the_pure_crystal": 1.2}, "1 THz": {"in_the_pure_crystal": 5.0}, "1.5 THz": {"in_the_pure_crystal": 5.9}, "2 THz": {"in_the_pure_crystal": 20}}}, "lowest_resonance": {"frequency_THz": 1.5}, "the_guest's_neighbours": [{"to": "1 P", "distance_Å": 1.73, "stretching_constant_eV_per_Å2": 29.8}, {"to": "1 In", "distance_Å": 2.25, "stretching_constant_eV_per_Å2": 9.8}, {"to": "1 In", "distance_Å": 3.1, "stretching_constant_eV_per_Å2": 0.3}, {"to": "2 In", "distance_Å": 3.12, "stretching_constant_eV_per_Å2": 0.3}], "principal_stiffnesses_against_moving_that_atom_alone_eV_per_Å2": {"B": [2.0, 2.0, 39.5]}}, "HSE06": {"mean_conductivity_at_300_K_without_free_carriers_W_per_m_K": {"pure": 70.2, "1e17 per cm³": 69.1, "1e18 per cm³": 62.2, "1e19 per cm³": 42.9, "1e20 per cm³": 22.3, "1e21 per cm³": 9.95}, "defects_per_cm3_that_lower_it_by": {"a tenth": 8.4e+17, "half": 2.2e+19}, "with_1e20_defects_per_cm3": {"fall_at_300_K_percent": 68, "added_thermal_resistivity_at_300_K_m_K_per_kW": 31, "conductivity_at_300_K_with_part_of_the_scattering_W_per_m_K": {"the change of the bonds alone, as if the guest had no mass": 22.3}, "other_conductivities_W_per_m_K": {"at 200 K": {"pure": 124, "with_defects": 31.3}, "at 400 K": {"pure": 46.4, "with_defects": 17.6}, "at 600 K": {"pure": 26.5, "with_defects": 12.5}, "with boundaries that limit free paths to 20 nm, at 300 K": {"pure": 5.17, "with_defects": 3.69}, "with boundaries that limit free paths to 100 nm, at 300 K": {"pure": 14.8, "with_defects": 7.24}, "with boundaries that limit free paths to 1000 nm, at 300 K": {"pure": 39.8, "with_defects": 12.6}}, "below_which_half_of_the_heat_is_carried_by_relaxation_times_at_300_K": {"frequency_THz": {"pure": 1.6}, "free_path_nm": {"pure": 690}}, "mean_scattering_rates_of_phonons_at_300_K_per_ns": {"0.5 THz": {"in_the_pure_crystal": 1.1}, "1 THz": {"in_the_pure_crystal": 4.9}, "1.5 THz": {"in_the_pure_crystal": 4.6}, "2 THz": {"in_the_pure_crystal": 17}}}, "lowest_resonance": {"frequency_THz": 1.6}, "the_guest's_neighbours": [{"to": "1 P", "distance_Å": 1.73, "stretching_constant_eV_per_Å2": 30.2}, {"to": "1 In", "distance_Å": 2.25, "stretching_constant_eV_per_Å2": 10.1}, {"to": "3 In", "distance_Å": 3.05, "stretching_constant_eV_per_Å2": 0.3}], "principal_stiffnesses_against_moving_that_atom_alone_eV_per_Å2": {"B": [2.1, 2.1, 40.0]}}, "PBEsol": {"mean_conductivity_at_300_K_without_free_carriers_W_per_m_K": {"pure": 52.4, "1e17 per cm³": 51.3, "1e18 per cm³": 46.1, "1e19 per cm³": 33.2, "1e20 per cm³": 18.2, "1e21 per cm³": 8.72}, "defects_per_cm3_that_lower_it_by": {"a tenth": 7.5e+17, "half": 2.7e+19}, "with_1e20_defects_per_cm3": {"fall_at_300_K_percent": 65, "added_thermal_resistivity_at_300_K_m_K_per_kW": 36, "conductivity_at_300_K_with_part_of_the_scattering_W_per_m_K": {"the change of the bonds alone, as if the guest had no mass": 18.2}, "other_conductivities_W_per_m_K": {"at 200 K": {"pure": 97.6, "with_defects": 26.0}, "at 400 K": {"pure": 34.2, "with_defects": 14.2}, "at 600 K": {"pure": 18.5, "with_defects": 9.71}, "with boundaries that limit free paths to 20 nm, at 300 K": {"pure": 4.65, "with_defects": 3.35}, "with boundaries that limit free paths to 100 nm, at 300 K": {"pure": 12.4, "with_defects": 6.25}, "with boundaries that limit free paths to 1000 nm, at 300 K": {"pure": 30.6, "with_defects": 10.5}}, "below_which_half_of_the_heat_is_carried_by_relaxation_times_at_300_K": {"frequency_THz": {"pure": 1.4}, "free_path_nm": {"pure": 630}}, "mean_scattering_rates_of_phonons_at_300_K_per_ns": {"0.5 THz": {"in_the_pure_crystal": 1.5}, "1.5 THz": {"in_the_pure_crystal": 9.6}, "2 THz": {"in_the_pure_crystal": 27}}}, "lowest_resonance": {"frequency_THz": 1.3}, "the_guest's_neighbours": [{"to": "1 P", "distance_Å": 1.75, "stretching_constant_eV_per_Å2": 26.1}, {"to": "1 In", "distance_Å": 2.27, "stretching_constant_eV_per_Å2": 8.3}, {"to": "3 In", "distance_Å": 2.92, "stretching_constant_eV_per_Å2": 0.3}], "principal_stiffnesses_against_moving_that_atom_alone_eV_per_Å2": {"B": [1.9, 1.9, 34.5]}}}, "structure": {"host": {"cell_in_Å": {"r²SCAN": {"a": 5.947}, "HSE06": {"a": 5.922}, "PBEsol": {"a": 5.932}}, "sites_in_r²SCAN": [["In", "4a", 0.0, 0.0, 0.0], ["P", "4c", 0.25, 0.25, 0.25]], "starting_structure": "a measured one from the Crystallography Open Database"}, "the_guest's_place_in_r²SCAN_as_fractions_of_the_cell": [0.197, 0.697, 0.696], "nearby_atoms_in_r²SCAN_in_Å_from_the_guest_with_x_along_a_and_y_in_the_plane_of_a_and_b": [["B", 0.0, 0.0, 0.0], ["P", 0.99, 0.99, 1.01], ["In", -1.3, -1.3, -1.3], ["In", 1.99, 1.99, -1.31], ["In", -1.33, 1.99, 2.0], ["In", 1.99, -1.32, 2.0], ["P", -2.72, -2.72, 0.3], ["P", -2.72, 0.29, -2.71], ["P", 0.29, -2.72, -2.71], ["P", 0.29, 3.3, -2.67], ["P", 3.3, 0.29, -2.67], ["P", -2.68, 3.3, 0.29], ["P", 3.3, -2.68, 0.29], ["P", -2.68, 0.29, 3.31], ["P", 0.29, -2.68, 3.31]]}, "notes": {"on all the methods": ["These values are for this defect alone, spread at random, with no clusters or precipitates. The higher concentrations may be far more than the crystal can dissolve.", "A charged defect comes with free carriers or with other defects that balance its charge, and their own scattering is left out, as is any heat that carriers conduct. For a shallow dopant, the free carriers can scatter more than the dopant does.", "The charge's pull on the ions is included only within the supercell. In 16 tests in r²SCAN, carrying it on to 11 Å by Coulomb's law typically raised the added resistivity by about 10% (from −4 to +21%), so it's probably a little low here, unless other charges screen that pull. The rates at the lowest frequencies typically rose by half, and at most nearly threefold, while some others fell. In 56 more tests it moved the lowest resonance by over 10% in about a tenth, and at most by a factor of two.", "Spin–orbit coupling is left out.", "In r²SCAN, the added resistivity at 1e20 per cm³ changes by 2.2% without the finest mesh of wavevectors, by relaxation times, and by 0.53% if the second neighbours' own force constants come from the strain alone.", "The pure crystal's own force constants and scattering rates were calculated once beforehand, in 161 core-hours, which the runs below leave out.", "VASP prints its BRMIX warning once in a charged cell's first, rough run, since that starts from neutral atoms' density. That one is harmless."], "on PBEsol": ["Left free, it lost some of the symmetry of r²SCAN's structure in the small supercell, but gained under 1 meV by that. The single k-point lacks that symmetry too and is the likely cause, so it was relaxed again with the symmetry held, and that is the structure used."]}, "run_times": ["r²SCAN relaxation in VASP, 2 runs (65 to 217 atoms): 421 to 851 s each on 32 vCPUs (AMD EPYC, Intel Xeon).", "r²SCAN relaxation in VASP (65 atoms): 68 s on 16 vCPUs (AMD EPYC).", "r²SCAN force constants in VASP (65 atoms): 1,547 s on 16 vCPUs (AMD EPYC).", "the change in the force constants, and the supercell's stability, 4 runs: 1 to 2 s each on 4 vCPUs (AMD EPYC, Intel Xeon).", "r²SCAN force constants in VASP, 4 runs (217 atoms): 1,165 to 1,485 s each on 32 vCPUs (AMD EPYC, Intel Xeon).", "the T-matrix, and the Boltzmann equation in phono3py, 3 runs: 281 to 387 s each on 16 vCPUs (AMD EPYC, Intel Xeon).", "the scattering's phase shifts, for any resonances, 3 runs: 58 to 77 s each on 16 vCPUs (AMD EPYC, Intel Xeon).", "HSE06 relaxation in VASP (65 atoms): 497 s on 16 vCPUs (AMD EPYC).", "HSE06 force constants in VASP, 2 runs (65 atoms): 1,032 to 1,906 s each on 16 vCPUs (AMD EPYC).", "PBEsol relaxation in VASP, 2 runs (65 atoms): 119 to 136 s each on 16 vCPUs (AMD EPYC, Intel Xeon).", "PBEsol force constants in VASP (65 atoms): 292 s on 16 vCPUs (AMD EPYC)."]}